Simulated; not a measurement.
{"formula": "TiRuP", "space_group": "Pnma", "property": "orbital make-up of the electronic states", "method": {"name": "r²SCAN, with Löwdin's projections of the states", "program": "our DFT code", "known_error": "In our tests on 61 crystals, our DFT code and VASP agreed within 0.05 eV on a centre and 1 point on a share nine times in ten, but another choice of orbitals often changes a share by 10 to 60% of itself, and typically moves a centre by 0.1 eV, or by 0.3 for an early metal's d and 0.7 for a metal's p."}, "notes": ["Our DFT code projects the states on free atoms' orbitals, made orthogonal by Löwdin's method, and our own script averages over energy, so counts and shares are approximate.", "A shell's centre is the mean energy of the middle 80% of its filled states, over all its element's atoms, and its marks are the means around their 10% and 90% points. Its count includes its share of the bonds, so a formally empty shell has one too.", "Energies are from the Fermi level, and states are counted down to −12 eV, or −17 for Ti 3d and P 3p. A shell may have gaps between its marks, so its centre is a mean and needn't be a level. Weight in a distant band can pull a mark far out, and the centre too.", "Densities of states are of both spins, and are converged to about 5%, except beside narrow peaks and in dips. Those at the Fermi level are averaged over about 0.1 eV, so beside a steep edge they take in its tail.", "The rest of the states lies in shells that aren't named, such as most elements' outer s, or in no orbital, as between the atoms. Most metals' empty p shells aren't projected on, so their neighbours' counts and shares take in part of that weight."], "values": {"filled_shells": {"Ti 3d": {"electrons_per_atom": 2.9, "centre_eV": -2.27, "lower_mark_eV": -6.3, "upper_mark_eV": -0.3}, "Ru 4d": {"electrons_per_atom": 7.3, "centre_eV": -3.12, "lower_mark_eV": -6.0, "upper_mark_eV": -1.0}, "P 3p": {"electrons_per_atom": 3.6, "centre_eV": -5.24, "lower_mark_eV": -6.9, "upper_mark_eV": -2.0}}, "states_at_the_fermi_level_per_eV_per_atom": 0.72, "mean_states_per_eV_per_atom_in_ranges_from_the_fermi_level": {"−1.5 to 0 eV": 0.68, "−0.3 to 0 eV": 0.62, "0 to 0.3 eV": 0.62, "0 to 1.5 eV": 0.71}, "shares_at_the_fermi_level_percent": {"Ti 3d": 52, "Ru 4d": 35, "P 3p": 7, "the rest": 6}, "states_at_the_fermi_level_per_eV_per_atom_of_its_element": {"Ti 3d": 1.12, "Ru 4d": 0.76, "P 3p": 0.14}}, "structure": {"cell": {"a": 6.168, "b": 3.755, "c": 7.092}, "sites": [["Ti", "4c", 0.0255, 0.25, 0.1783], ["Ru", "4c", 0.1547, 0.25, 0.5599], ["P", "4c", 0.2701, 0.25, 0.8747]], "relaxed_in": "r²SCAN", "starting_structure": "a calculated one from the Alexandria database"}, "ground_state": {"method": "r²SCAN", "program": "our DFT code", "energy_above_hull_meV_per_atom": 0, "magnetic_order": "none"}, "notes_on_the_results": {"notes": ["Within 1.5 eV of the Fermi level the density of states, per eV and atom and averaged over about 0.1 eV, is highest (1.24) at the lower end of that range. Within 1.5 eV of the Fermi level it is lowest (0.34) at +0.55 eV."]}, "run_times": {"this_property": ["Our DFT code, r²SCAN single point with density of states (12 atoms, 300 k-points, 1,980-point k-mesh for the density of states): 34 s on 16 vCPUs (AMD EPYC)."]}}